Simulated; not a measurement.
{"formula": "Y2RhPtIn4", "space_group": "Amm2", "property": "relaxed structure and formation energy", "method": {"name": "r²SCAN", "program": "dft", "known_error": "On alloys and other crystals with few anions or none in our tests, it missed measured formation enthalpies by 0.05 eV per atom and volumes by 1.5% on average. Its competing phases and elements may have used any of our builds. Put on one zero, their energies agreed within 0.13 meV per atom in nine of ten, but about one magnetic run in fifty ended in another state."}, "notes": ["A learned potential took the relaxation's first steps, and DFT finished it. No distortion of lower symmetry was looked for, except any that an order of spins or orbitals brings, so the crystal may be unstable against one.", "The values with spin–orbit coupling rest on a further run, with no atom moved. All the others leave it out.", "The hull is built from a list of measured and predicted phases of these elements, in the same method. Most of those were relaxed by a learned potential and then loosely by DFT, which in a few left the potential's cell as it was.", "In our tests the cohesive energies of 22 transition metals missed by 0.4 eV per atom on average, and a compound carries its elements' errors in proportion.", "The states at the Fermi level are averaged over about 0.1 eV.", "A label such as Y1 counts that element's sites, in the structure's order.", "The formation energy is relative to hcp Y (ferromagnetic in r²SCAN, unlike the real metal; the moments lower that metal by about 40 meV per Y atom), fcc Rh, fcc Pt and tetragonal In.", "Our list of phases has no other structure of this formula, so none was compared."], "values": {"formation_energy_eV_per_atom": -0.806, "energy_above_hull_meV_per_atom": 17, "cohesive_energy_eV_per_atom": 4.43, "band_gap_eV": 0.0, "states_at_fermi_level_per_eV_per_atom": 0.52, "unenhanced_sommerfeld_coefficient_mJ_per_K2_per_mol_of_atoms": 1.23, "density_g_per_cm3": 8.88, "volume_Å3_per_atom": 21.87, "magnetic_order": "none", "formation_energy_with_spin_orbit_eV_per_atom": -0.805, "band_gap_with_spin_orbit_eV": 0.0, "states_at_fermi_level_with_spin_orbit_per_eV_per_atom": 0.52, "dimensions_of_bonding": 3, "is_polar": true, "nearest_neighbours_Å": {"Rh–In": 2.74, "Pt–In": 2.76, "Y–Rh": 2.93, "Y–Pt": 2.98}, "neighbours": {"Y1": "3 Rh (1 at 2.93 and 2 at 3.15 Å) and 10 In (4 at 3.25, 2 at 3.36 and 4 at 3.45 Å)", "Y2": "3 Pt (1 at 2.98 and 2 at 3.12 Å) and 10 In (4 at 3.27, 2 at 3.35 and 4 at 3.49 Å)", "Rh": "6 In (2 at 2.74 and 4 at 2.77 Å) and 3 Y (1 at 2.93 and 2 at 3.15 Å)", "Pt": "6 In (2 at 2.76 and 4 at 2.80 Å) and 3 Y (1 at 2.98 and 2 at 3.12 Å)", "In1": "1 Pt at 2.76 Å, 2 Rh at 2.77 Å, 4 In (2 at 3.02 and 2 at 3.25 Å) and 5 Y (2 at 3.27, 1 at 3.36 and 2 at 3.45 Å)", "In2": "1 Rh at 2.74 Å, 2 Pt at 2.80 Å, 4 In (1 at 3.02, 1 at 3.10 and 2 at 3.25 Å) and 5 Y (2 at 3.25, 1 at 3.35 and 2 at 3.49 Å)"}, "lowest_mixture_of_other_formulas": [{"formula": "Y3RhPt2In3", "space_group": "P-62m", "share_of_atoms": 0.562, "formation_energy_eV_per_atom": -1.042, "structure_is_from": "OQMD"}, {"formula": "YRhIn5", "space_group": "P4/mmm", "share_of_atoms": 0.438, "formation_energy_eV_per_atom": -0.542, "structure_is_from": "the Materials Project"}], "energy_above_that_mixture_meV_per_atom": 17}, "structure": {"cell": {"a": 7.652, "b": 4.403, "c": 10.384}, "sites": [["Y", "2a", 0, 0, 0], ["Y", "2b", 0.5, 0, 0.1423], ["Rh", "2a", 0, 0, 0.2824], ["Pt", "2b", 0.5, 0, 0.8553], ["In", "4c", 0.1975, 0, 0.7105], ["In", "4c", 0.2973, 0, 0.4287]], "relaxed_in": "r²SCAN", "before_relaxation": {"source": "a calculated one from the Open Quantum Materials Database", "space_group": "Amm2", "cell": {"a": 7.508, "b": 4.478, "c": 10.446}, "sites": [["Y", "2a", 0, 0, 0], ["Y", "2b", 0.5, 0, 0.1484], ["Rh", "2a", 0, 0, 0.2797], ["Pt", "2b", 0.5, 0, 0.8636], ["In", "4c", 0.1988, 0, 0.7108], ["In", "4c", 0.2964, 0, 0.4331]]}}, "notes_on_the_results": {"notes": ["No lower state came from starting with parallel or opposed spins."]}, "run_times": {"relaxation_and_ground_state": ["The learned potential PET-MAD, first guess at the structure, which DFT may not use (8 atoms): 12 s on 4 vCPUs (AMD EPYC).", "r²SCAN single point, 8 runs (8 atoms): from 14 s (240 k-points, light settings) to 32 s (540 k-points) on 4 vCPUs (AMD EPYC), summing to 2.9 min.", "r²SCAN single point, 4 runs (16 atoms, spin-polarised, light settings): from 19 s (120 k-points) to 27 s (128 k-points) on 16 vCPUs (AMD EPYC), summing to 92 s.", "r²SCAN relaxation, 2 runs (8 atoms): 13 s (240 k-points, 6 steps) and 20 s (540 k-points, 5 steps) on 16 vCPUs (AMD EPYC).", "r²SCAN single point with band energies (8 atoms, 300 k-points, bands at 244 k-points): 11 s on 16 vCPUs (AMD EPYC).", "r²SCAN single point with density of states (8 atoms, 108 k-points, 864-point k-mesh for the density of states): 31 s on 4 vCPUs (AMD EPYC).", "r²SCAN+SOC single point with density of states (8 atoms, 108 k-points, 864-point k-mesh for the density of states): 38 s on 16 vCPUs (AMD EPYC).", "Together these used 61 vCPU-minutes."]}}